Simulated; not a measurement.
{"formula": "RuSbAs", "space_group": "Pmn2_1", "property": "surface energy and band edges", "of": {"face": "(1 0 0)", "termination": "RuSbAs, with RuSbAs at 1.56 Å beneath it as cut"}, "method": {"name": "r²SCAN on a slab, with HSE06 for the band edges that are marked so", "program": "dft", "known_error": "In our tests on ten faces, ionisation energies were on average 0.4 eV off in HSE06 and 0.8 in r²SCAN, and up to 1.1 and 1.7 too low (MgO), and seven faces' affinities 0.3 and 0.4 eV off on average, and up to 0.9 and 1.2; the surface energy is untested."}, "notes": ["The band edges given are the crystal's own.", "The surface stress is rough: in our test on one face of a metal, it went from 0.8 to 1.9 N/m with the mesh and the thickness.", "The cut breaks 5.4 Ru–As (2.48 Å), 5.4 Ru–Sb (2.66 Å) and 5.4 Sb–Sb (3.11 Å) bonds per nm², besides 5.4 Ru–Ru (3.11 Å) contacts, for the two new faces together.", "The slab is bare and stoichiometric. A learned potential (PET-OMat) chose its cut and starting positions, from which r²SCAN relaxed it, with its middle held. A reconstruction may have been missed.", "The values leave out spin–orbit coupling."], "caution": "Some of these results are doubtful; see the notes after them.", "values": {"surface_energy_J_per_m2": 1.38, "ionisation_energy_eV": 4.48, "electron_affinity_eV": 4.3, "ionisation_energy_hse06_eV": 4.64, "electron_affinity_hse06_eV": 4.0, "work_function_eV": 4.46, "gap_at_face_eV": 0.0, "tensile_surface_stress_averaged_over_directions_N_per_m": 1.0, "outer_atoms_move_out_from_slab_middle_A": {"Ru": -0.16, "Sb": 0.07, "As": -0.14}}, "structure": {"cell": {"a": 3.114, "b": 6.466, "c": 5.705}, "sites": [["Ru", "2a", 0, 0.2333, 0], ["Sb", "2a", 0, 0.616, 0.1622], ["As", "2a", 0, 0.8903, 0.8082]], "relaxed_in": "r²SCAN", "starting_structure": "a calculated one from the Open Quantum Materials Database", "slab": {"atoms": 42, "thickness_A": 21.8, "surface_cell": {"a": 5.71, "b": 6.47, "gamma": 90.0}}}, "ground_state": {"method": "r²SCAN", "program": "dft", "energy_above_hull_meV_per_atom": 27, "magnetic_order": "none"}, "notes_on_the_results": {"notes": ["The face has states of its own at the Fermi level. Moments or a larger reconstruction could open a gap and lower the energy.", "The band edges in HSE06 rest on its gap for the crystal, of 0.64 eV. In our tests on eight semiconductors of Ru or Ir, HSE06's gaps were 0.3 eV wider than measured on average, and r²SCAN's were the nearer in six.", "HSE06 was run on a mesh that is coarse for a slab with no gap, so its band edges are less sure.", "Another cut of this face gives 1.34 J/m².", "The remaining notes are on the crystal's structure and ground state.", "In r²SCAN, a gap as narrow as this crystal's is often half the real one, or less."]}, "run_times": {"this_property": ["The learned potential PET-OMat, first guess at the structure, which DFT may not use (6 atoms): 10 s on 4 vCPUs (Intel Xeon).", "The learned potential PET-OMat, screening and relaxations of candidate slabs, 4 runs (at most 128 atoms): from 20 s (1 face) to 2.3 min (14 faces) on 16 vCPUs (Intel Xeon), summing to 4.0 min.", "r²SCAN relaxation in a fixed cell, 2 runs (12 atoms, 32 k-points, cell with vacuum): 37 s (5 steps) and 42 s (7 steps) on 4 vCPUs (Intel Xeon).", "r²SCAN relaxation in a fixed cell, 15 runs (cell with vacuum): from 19 s (18 atoms, 32 k-points, 6 steps) to 8.4 min (72 atoms, 36 k-points, 7 steps) on 16 vCPUs (Intel Xeon), summing to 36 min.", "r²SCAN single point, 22 runs: from 20 s (6 atoms, 1,890 k-points) to 9.6 min (84 atoms, 45 k-points, cell with vacuum) on 16 vCPUs, summing to 50 min.", "r²SCAN single point, 8 runs: from 15 s (12 atoms, 18 k-points, cell with vacuum) to 60 s (24 atoms, 21 k-points, cell with vacuum) on 4 vCPUs (Intel Xeon), summing to 4.0 min.", "r²SCAN single point with band energies, 3 runs (cell with vacuum): from 33 s (18 atoms, 45 k-points, bands at 37 k-points) to 4.3 min (42 atoms, 90 k-points, bands at 22 k-points) on 16 vCPUs (Intel Xeon), summing to 5.8 min.", "r²SCAN single point with band energies, 2 runs (6 atoms, bands at 1 k-point): 15 s (180 k-points) and 16 s (225 k-points) on 4 vCPUs (Intel Xeon).", "HSE06 single point with band energies, 2 runs (6 atoms, 180 k-points): 27 s (bands at 6 k-points) and 53 s (bands at 13 k-points) on 16 vCPUs (Intel Xeon).", "HSE06 single point, 6 runs (cell with vacuum): from 37 s (12 atoms, 18 k-points) to 20 min (60 atoms, 8 k-points) on 16 vCPUs, summing to 33 min.", "Together these used 35 vCPU-hours.", "These runs were for 6 cuts of its faces together."]}}